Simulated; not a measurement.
{"formula": "C10H21Br2N3", "space_group": "P2_1", "property": "spin–orbit splittings at the band edges", "method": {"name": "r²SCAN with spin–orbit coupling", "program": "dft", "known_error": "In our tests on 11 semiconductors with no atom heavier than tellurium, r²SCAN's split-off energies were typically 5% under the measured ones (in Carrier and Wei, arXiv:cond-mat/0403409), while its gaps are usually too narrow, and its spin splittings have had only one test against measurement (Sakano et al., arXiv:1205.3005)."}, "notes": ["The bands, and so the gap, were made self-consistent with spin–orbit coupling, with no atom moved.", "Coordinates of k are in the reciprocal axes of the conventional cell.", "The remaining notes are on the crystal's structure and ground state.", "In a crystal of molecules, the gap in r²SCAN+rVV10 was typically 35 to 45% narrower than by G₀W₀ in our tests."], "structure": {"cell": {"a": 5.843, "b": 10.949, "c": 10.898, "beta": 93.66}, "sites": [["C", "2a", 0.0262, 0, 0.391], ["C", "2a", 0.0299, 0.4597, 0.1739], ["C", "2a", 0.1075, 0.794, 0.1081], ["C", "2a", 0.1124, 0.9391, 0.9277], ["C", "2a", 0.1648, 0.112, 0.3597], ["C", "2a", 0.1545, 0.917, 0.4841], ["C", "2a", 0.1714, 0.8839, 0.2096], ["C", "2a", 0.1881, 0.3181, 0.0633], ["C", "2a", 0.203, 0.5384, 0.5618], ["C", "2a", 0.4106, 0.3757, 0.2561], ["H", "2a", 0.0135, 0.5224, 0.249], ["H", "2a", 0.0173, 0.2275, 0.863], ["H", "2a", 0.0658, 0.1688, 0.2928], ["H", "2a", 0.0511, 0.8368, 0.5035], ["H", "2a", 0.1322, 0.3533, 0.7064], ["H", "2a", 0.1337, 0.4831, 0.7862], ["H", "2a", 0.1734, 0.5879, 0.4753], ["H", "2a", 0.1894, 0.969, 0.5686], ["H", "2a", 0.2033, 0.1639, 0.444], ["H", "2a", 0.2614, 0.7443, 0.0855], ["H", "2a", 0.2644, 0.9618, 0.1753], ["H", "2a", 0.2747, 0.9802, 0.9579], ["H", "2a", 0.2863, 0.8359, 0.2759], ["H", "2a", 0.2958, 0.5984, 0.6277], ["H", "2a", 0.31, 0.4589, 0.5458], ["H", "2a", 0.306, 0.2491, 0.0346], ["H", "2a", 0.3272, 0.0883, 0.3217], ["H", "2a", 0.3188, 0.8857, 0.4536], ["H", "2a", 0.3501, 0.3528, 0.3458], ["H", "2a", 0.4749, 0.8043, 0.773], ["H", "2a", 0.4973, 0.4641, 0.2613], ["N", "2a", 0.0097, 0.8508, 0.9953], ["N", "2a", 0.03, 0.4284, 0.7267], ["N", "2a", 0.2148, 0.383, 0.1668], ["Br", "2a", 0.3485, 0.19, 0.6907], ["Br", "2a", 0.3718, 0.5903, 0.9084]], "relaxed_in": "r²SCAN+rVV10", "starting_structure": "a measured one from the Crystallography Open Database"}, "values": {"r²SCAN_gap_without_the_coupling_eV": 4.29, "r²SCAN_gap_with_the_coupling_eV": 4.19, "valence_top_at": "near k = (0.25, 0, 0)", "conduction_bottom_at": "zone-boundary point k = (0.5, 0, −0.5)", "valence_spin_splitting_meV": 18, "conduction_spin_splitting_meV": 0, "conduction_spin_splitting_coefficient_α_eV_Å": "under 0.05"}, "ground_state": {"method": "r²SCAN+rVV10", "program": "dft", "energy_above_hull_meV_per_atom": 123, "magnetic_order": "none"}, "notes_on_the_results": {"notes": ["Without the coupling, neither edge is a threefold level that lies clear of the other bands, so no split-off energy is given.", "Spins at the valence edge: the band's two branches lie 18 meV apart, with their spins roughly along [2 0 1]. The edge is a valley away from the k-points at which time reversal makes them meet, so it has no linear coefficient. Of such points the band comes nearest to the edge at the zone-boundary point k = (0.5, 0, −0.5), 13 meV lower, near which its branches part by 2αk, with α of 0.10 eV Å roughly along [3 0 1], 0.07 along [0 1 0], and next to nothing at right angles to both.", "Spins at the conduction edge: the band's two branches lie within 1 meV of each other. Near the zone-boundary point k = (0.5, 0, −0.5) they have no splitting that is linear in k, or one with a coefficient under 0.05 eV Å."]}, "run_times": {"this_property": ["r²SCAN single point, 2 runs (72 atoms): 11 s (16 k-points) and 28 s (60 k-points) on 16 vCPUs (AMD EPYC).", "r²SCAN single point with band energies, 3 runs (72 atoms, 16 k-points): from 16 s (bands at 20 k-points) to 43 s (bands at 65 k-points) on 16 vCPUs (AMD EPYC), summing to 87 s.", "r²SCAN+SOC single point with band energies (72 atoms, 16 k-points, with a search for the band edges over many further k-points): 2.6 min on 16 vCPUs (AMD EPYC).", "Together these used 76 vCPU-minutes."]}}